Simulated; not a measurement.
{"formula": "Zr2As2SeS", "space_group": "Imm2", "property": "band gap", "method": {"name": "HSE06, without phonons or spin–orbit coupling", "program": "dft", "known_error": "In our tests HSE06 closed several narrow gaps, of up to 0.3 eV, and an optical one of 0.75 eV. A zero can also be false where the real crystal has a lower symmetry."}, "notes": ["The calculation keeps the crystal's symmetry, so it could miss a gap that needs orbitals or charges to order, or atoms to pair."], "values": {"band_gap_eV": 0.0}, "structure": {"cell": {"a": 3.665, "b": 5.178, "c": 12.664}, "sites": [["Zr", "2a", 0, 0, 0], ["Zr", "2a", 0, 0, 0.2705], ["As", "4d", 0, 0.2371, 0.6337], ["Se", "2b", 0, 0.5, 0.3436], ["S", "2b", 0, 0.5, 0.9204]], "relaxed_in": "r²SCAN", "starting_structure": "a calculated one from the Open Quantum Materials Database"}, "ground_state": {"method": "r²SCAN", "program": "dft", "energy_above_hull_meV_per_atom": 12, "band_gap_eV": 0.0, "magnetic_order": "none"}, "notes_on_the_results": {"notes": ["The valence and conduction bands overlap, by at least 0.22 eV."]}, "run_times": {"this_property": ["HSE06 single point with band energies (6 atoms, 144 k-points, bands at 11 k-points): 23 s on 16 vCPUs (AMD EPYC)."]}}